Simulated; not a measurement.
{"material": "NiAs on c-BN(110)", "family": "contacts to nitride semiconductors", "design": {"semiconductor": "c-BN", "face": "(110)", "contact": "NiAs"}, "name": "NiAs on c-BN(110)", "semiconductor": "c-BN", "semiconductor_face": "(110)", "contact": "NiAs", "contact_structure": "NiAs type", "contact_space_group": "P6_3/mmc", "spin": "none, so any magnetic order is left out", "terminating_element": null, "segregated_element": null, "method": "Periodic cells of alternating semiconductor and contact, each with two interfaces and its own orientation of the contact, which takes the strain. The learned potential PET-MAD chose each cell's endings and arrangement. Our DFT code then relaxed all but the semiconductor's middle in r²SCAN (PAW, 480 eV). A barrier joins r²SCAN's Fermi level to the bulk's HSE06 band edges through the electrostatic potential in that middle, with spin–orbit coupling in the valence edge. It and the interface energy are means of the cell's two interfaces. The interface energy is against the bulk semiconductor and the strained contact, whose strain energy is the learned potential's, at the chemical potentials given, which are in the middle of any range that is left free, and against the pure element for any added atoms. That with no reservoir has each cell at the potentials that favour it least, of those that the two crystals allow. A relaxation has settled once its forces are under 0.12 eV/Å and the next step promises under 0.03 eV, or once they are under 0.35 eV/Å and two steps have gained under 0.03 eV.", "check_against_measurements": {"summary": "This method failed its comparison with measurements on such contacts. Against published electron barriers of 13 contacts on GaN and AlN, it was 1.16 eV off (root mean square), though studies of n-type and p-type layers differ by more than that among themselves. Within one study, the difference between two contacts was 1.00 eV off, which is worse than the 0.42 eV of predicting none. AlGaN₂, BN, most compounds and interface energies are unchecked. That comparison came before the search was made to favour stoichiometric faces, and a rerun of most of its cases was still worse than predicting none. The calculated gaps of GaN and AlN are 3.15 and 5.61 eV, against a measured 3.43 (Liu et al., MRS Proceedings) and 6.02 (Physical Review B 82, 075208, 2010). So these values are this method's, and aren't known to be a real contact's.", "properties": {}}, "notes": ["arsenic's chemical potential is against its layers as r²SCAN relaxed them, which lie much further apart than in grey arsenic", "every interface is clean and at 0 K; the search lets the outer 3 to 4 Å of each crystal mix, which for a reactive metal can take up most or all of the contact, as that may be only 11 Å thick", "the search is short and can miss the lowest arrangement, and the barriers have no image lowering or band bending", "the k-mesh is shifted to leave out the zone's centre, so states at a band's very edge aren't sampled; a negative barrier means that the Fermi level lies in the band, and its size is rough", "VASP supplied the band edges' small steps from the k-mesh to the true extrema, and the spin–orbit shift", "in choosing the cells, any more or less N than a stoichiometric face has was priced at whichever end of the semiconductor's range of chemical potentials favours it least"], "electron_barrier_eV": 2.76, "hole_barrier_eV": 3.02, "hse06_band_gap_eV": 5.78, "interface_energy_J_per_m2": 3.66, "interface_energy_with_no_reservoir_J_per_m2": 3.87, "values_are": "means over the cells", "cells_without_a_result": 0, "barrier_standard_error_eV": 0.19, "barrier_standard_error_is": "from the 0.27 eV by which such a contact's cells usually scatter", "chemical_potentials_against_the_elements_eV": {"B": -1.32, "N": -1.32, "Ni": -0.29, "As": -0.29}, "cells": [{"contact_face": "(10-10)", "contact_strains_percent": [1.9, 0.3], "area_angstrom2": 36.9, "formula": "As16B64N64Ni20", "electron_barrier_eV": 2.79, "hole_barrier_eV": 2.99, "interface_energy_J_per_m2": 3.53, "k_mesh": [4, 4, 1], "largest_force_eV_per_angstrom": 0.237, "relaxation_settled": true, "thickest_mixed_layer_angstrom": 0.0, "contact_atoms": 36, "contact_atoms_over_3.6_angstrom_from_the_semiconductors": 24, "structure_from_the_learned_potential": {"lattice_angstrom": [[5.11, 3.613, 0.0], [-5.11, 3.613, 0.0], [1.29, 1.818, 34.892]], "species": ["Ni", "Ni", "Ni", "Ni", "As", "As", "As", "As", "Ni", "Ni", "Ni", "Ni", "N", "N", "N", "N", "B", "B", "B", "B", "N", "B", "N", "B", "B", "B", "N", "N", "N", "N", "N", "N", "B", "B", "B", "B", "B", "B", "B", "B", "N", "N", "N", "N", "B", "N", "N", "B", "N", "B", "B", "N", "N", "N", "N", "N", "B", "B", "B", "B", "N", "N", "N", "N", "B", "B", "B", "B", "N", "N", "N", "N", "B", "B", "B", "B", "N", "N", "N", "N", "B", "B", "B", "B", "N", "N", "N", "N", "B", "B", "B", "B", "N", "N", "N", "N", "B", "B", "B", "B", "B", "N", "N", "B", "N", "B", "B", "N", "N", "N", "N", "N", "B", "B", "B", "B", "B", "B", "B", "B", "N", "N", "N", "N", "N", "B", "B", "B", "N", "B", "N", "N", "B", "B", "B", "B", "N", "N", "N", "N", "Ni", "Ni", "Ni", "Ni", "As", "As", "As", "As", "Ni", "Ni", "Ni", "Ni", "As", "As", "As", "As", "Ni", "Ni", "Ni", "Ni", "As", "As", "As", "As"], "cartesian_positions_angstrom": [[-0.009, 3.782, -14.384], [-0.009, 0.17, -14.385], [-2.562, 3.782, -14.38], [2.548, 3.782, -14.38], [-1.283, 5.582, -13.314], [-1.283, 1.969, -13.312], [-3.84, 3.949, -12.303], [1.27, 3.949, -12.303], [2.537, 2.11, -11.391], [-2.573, 2.111, -11.388], [-0.001, 5.722, -11.389], [-0.002, 2.108, -11.387], [2.548, 2.637, -9.518], [-0.006, 6.254, -9.516], [-0.01, 2.639, -9.513], [-2.567, 2.64, -9.514], [-1.289, 1.907, -9.424], [-1.283, 5.522, -9.431], [1.268, 5.522, -9.409], [1.27, 1.914, -9.412], [3.826, 4.473, -8.318], [2.549, 3.612, -8.313], [-3.836, 4.481, -8.321], [-0.006, -0.002, -8.308], [-0.014, 3.607, -8.301], [-2.555, 3.611, -8.305], [1.264, 4.479, -8.312], [-1.284, 4.483, -8.319], [-0.006, 6.309, -7.023], [-2.556, 2.699, -7.014], [-0.007, 2.692, -7.014], [2.55, 2.699, -7.022], [-1.282, 1.795, -7.006], [-1.282, 5.412, -7.0], [1.275, 5.417, -6.994], [1.272, 1.798, -6.997], [-0.001, 3.602, -5.737], [-2.56, 3.608, -5.737], [2.544, 3.602, -5.741], [-0.01, -0.015, -5.742], [-1.289, 0.89, -5.745], [1.272, 4.51, -5.739], [-1.28, 4.505, -5.741], [1.265, 0.887, -5.744], [-1.274, 1.802, -4.463], [-2.551, 2.704, -4.471], [0.005, 2.701, -4.467], [1.28, 5.42, -4.46], [2.556, 2.704, -4.472], [-1.276, 5.416, -4.46], [1.282, 1.798, -4.465], [-0.001, 6.316, -4.468], [1.278, 4.517, -3.194], [-1.278, 4.517, -3.194], [-1.278, 0.903, -3.194], [1.278, 0.903, -3.194], [-2.555, 3.613, -3.194], [0.0, 0.0, -3.194], [0.0, 3.613, -3.194], [2.555, 3.613, -3.194], [-2.555, 2.71, -1.916], [0.0, 6.323, -1.916], [0.0, 2.71, -1.916], [2.555, 2.71, -1.916], [-1.278, 5.42, -1.916], [1.278, 1.807, -1.916], [1.278, 5.42, -1.916], [-1.278, 1.807, -1.916], [-1.278, 4.517, -0.639], [1.278, 0.903, -0.639], [1.278, 4.517, -0.639], [-1.278, 0.903, -0.639], [-5.11, 3.613, -0.639], [2.555, 3.613, -0.639], [-2.555, 3.613, -0.639], [0.0, 3.613, -0.639], [0.0, 6.323, 0.639], [2.555, 2.71, 0.639], [-2.555, 2.71, 0.639], [0.0, 2.71, 0.639], [1.278, 1.807, 0.639], [-1.278, 1.807, 0.639], [-1.278, 5.42, 0.639], [1.278, 5.42, 0.639], [1.278, 0.903, 1.916], [-1.278, 0.903, 1.916], [-1.278, 4.517, 1.916], [1.278, 4.517, 1.916], [2.555, 3.613, 1.916], [0.0, 3.613, 1.916], [-5.11, 3.613, 1.916], [-2.555, 3.613, 1.916], [2.555, 2.71, 3.194], [0.0, 2.71, 3.194], [0.0, 6.323, 3.194], [-2.555, 2.71, 3.194], [-1.278, 1.807, 3.194], [1.278, 5.42, 3.194], [1.278, 1.807, 3.194], [-1.278, 5.42, 3.194], [2.563, 3.613, 4.463], [1.284, 0.899, 4.473], [-1.269, 0.898, 4.469], [0.008, -0.003, 4.461], [-1.272, 4.514, 4.471], [-2.547, 3.613, 4.459], [0.007, 3.615, 4.459], [1.285, 4.513, 4.47], [2.555, 2.709, 5.747], [0.002, 6.319, 5.743], [-2.552, 2.71, 5.743], [0.005, 2.71, 5.745], [1.282, 1.806, 5.736], [-1.273, 1.806, 5.735], [-1.276, 5.418, 5.741], [1.283, 5.419, 5.736], [0.012, 0.003, 6.997], [-2.538, 3.613, 7.004], [2.567, 3.614, 7.006], [0.011, 3.617, 7.003], [1.292, 0.902, 7.017], [-1.265, 4.517, 7.025], [-1.267, 0.901, 7.016], [1.288, 4.516, 7.019], [0.014, 6.302, 8.32], [-1.264, 5.431, 8.314], [1.296, 5.43, 8.313], [1.293, 1.815, 8.314], [0.014, 2.686, 8.321], [-1.266, 1.819, 8.304], [2.569, 2.682, 8.32], [-2.541, 2.688, 8.323], [0.011, 3.734, 9.41], [0.017, 0.126, 9.407], [2.572, 3.732, 9.425], [-2.538, 3.729, 9.433], [1.289, 4.451, 9.514], [-1.262, 4.46, 9.518], [3.85, 4.462, 9.511], [-3.814, 4.455, 9.519], [-1.258, 3.926, 11.393], [3.852, 3.926, 11.389], [1.281, 3.928, 11.394], [-3.828, 3.929, 11.397], [0.009, 2.152, 12.299], [0.009, 5.765, 12.299], [2.566, 3.789, 13.311], [-2.544, 3.789, 13.314], [1.285, 1.987, 14.377], [1.285, 5.599, 14.377], [-1.273, 1.987, 14.381], [-1.273, 5.601, 14.381], [0.007, 0.179, 15.375], [0.007, 3.793, 15.375], [2.56, 1.974, 16.436], [-2.55, 1.974, 16.436], [1.282, 3.781, 17.446], [-3.828, 3.781, 17.446], [-1.274, 3.781, 17.445], [3.836, 3.781, 17.445], [0.004, 1.974, 18.453], [0.004, 5.588, 18.453], [2.562, 3.793, 19.514], [-2.549, 3.793, 19.515]]}, "structure_relaxed_in_r2scan": {"lattice_angstrom": [[5.11, 3.613, 0.0], [-5.11, 3.613, 0.0], [1.287, 1.78, 34.897]], "species": ["Ni", "Ni", "Ni", "Ni", "As", "As", "As", "As", "Ni", "Ni", "Ni", "Ni", "N", "N", "N", "N", "B", "B", "B", "B", "N", "B", "N", "B", "B", "B", "N", "N", "N", "N", "N", "N", "B", "B", "B", "B", "B", "B", "B", "B", "N", "N", "N", "N", "B", "N", "N", "B", "N", "B", "B", "N", "N", "N", "N", "N", "B", "B", "B", "B", "N", "N", "N", "N", "B", "B", "B", "B", "N", "N", "N", "N", "B", "B", "B", "B", "N", "N", "N", "N", "B", "B", "B", "B", "N", "N", "N", "N", "B", "B", "B", "B", "N", "N", "N", "N", "B", "B", "B", "B", "B", "N", "N", "B", "N", "B", "B", "N", "N", "N", "N", "N", "B", "B", "B", "B", "B", "B", "B", "B", "N", "N", "N", "N", "N", "B", "B", "B", "N", "B", "N", "N", "B", "B", "B", "B", "N", "N", "N", "N", "Ni", "Ni", "Ni", "Ni", "As", "As", "As", "As", "Ni", "Ni", "Ni", "Ni", "As", "As", "As", "As", "Ni", "Ni", "Ni", "Ni", "As", "As", "As", "As"], "cartesian_positions_angstrom": [[0.001, 3.975, -14.38], [0.001, 0.361, -14.381], [-2.56, 3.975, -14.38], [2.55, 3.975, -14.38], [-1.28, 5.771, -13.313], [-1.279, 2.157, -13.313], [-3.834, 3.983, -12.296], [1.275, 3.983, -12.296], [2.553, 2.147, -11.383], [-2.557, 2.146, -11.384], [-0.002, 5.76, -11.384], [-0.002, 2.146, -11.385], [2.551, 2.667, -9.503], [-0.001, 6.278, -9.503], [0.0, 2.666, -9.506], [-2.557, 2.666, -9.505], [-1.279, 1.927, -9.445], [-1.281, 5.54, -9.443], [1.276, 5.555, -9.409], [1.276, 1.94, -9.407], [3.829, 4.505, -8.319], [2.553, 3.64, -8.322], [-3.833, 4.505, -8.311], [-0.004, 0.026, -8.322], [-0.004, 3.636, -8.324], [-2.553, 3.639, -8.324], [1.273, 4.507, -8.314], [-1.277, 4.504, -8.316], [-0.0, 6.329, -7.02], [-2.557, 2.721, -7.02], [-0.005, 2.716, -7.02], [2.555, 2.717, -7.021], [-1.283, 1.818, -7.014], [-1.278, 5.432, -7.012], [1.278, 5.432, -7.008], [1.275, 1.822, -7.008], [0.0, 3.616, -5.745], [-2.554, 3.622, -5.746], [2.554, 3.616, -5.746], [-0.005, 0.006, -5.748], [-1.282, 0.909, -5.746], [1.277, 4.521, -5.744], [-1.274, 4.521, -5.746], [1.274, 0.907, -5.747], [-1.279, 1.811, -4.465], [-2.555, 2.715, -4.473], [-0.0, 2.71, -4.47], [1.278, 5.424, -4.464], [2.555, 2.711, -4.47], [-1.276, 5.424, -4.466], [1.278, 1.809, -4.466], [0.001, 6.327, -4.473], [1.278, 4.517, -3.194], [-1.278, 4.517, -3.194], [-1.278, 0.903, -3.194], [1.278, 0.903, -3.194], [-2.555, 3.613, -3.194], [0.0, 0.0, -3.194], [0.0, 3.613, -3.194], [2.555, 3.613, -3.194], [-2.555, 2.71, -1.916], [0.0, 6.323, -1.916], [0.0, 2.71, -1.916], [2.555, 2.71, -1.916], [-1.278, 5.42, -1.916], [1.278, 1.807, -1.916], [1.278, 5.42, -1.916], [-1.278, 1.807, -1.916], [-1.278, 4.517, -0.639], [1.278, 0.903, -0.639], [1.278, 4.517, -0.639], [-1.278, 0.903, -0.639], [-5.11, 3.613, -0.639], [2.555, 3.613, -0.639], [-2.555, 3.613, -0.639], [0.0, 3.613, -0.639], [0.0, 6.323, 0.639], [2.555, 2.71, 0.639], [-2.555, 2.71, 0.639], [0.0, 2.71, 0.639], [1.278, 1.807, 0.639], [-1.278, 1.807, 0.639], [-1.278, 5.42, 0.639], [1.278, 5.42, 0.639], [1.278, 0.903, 1.916], [-1.278, 0.903, 1.916], [-1.278, 4.517, 1.916], [1.278, 4.517, 1.916], [2.555, 3.613, 1.916], [0.0, 3.613, 1.916], [-5.11, 3.613, 1.916], [-2.555, 3.613, 1.916], [2.555, 2.71, 3.194], [0.0, 2.71, 3.194], [0.0, 6.323, 3.194], [-2.555, 2.71, 3.194], [-1.278, 1.807, 3.194], [1.278, 5.42, 3.194], [1.278, 1.807, 3.194], [-1.278, 5.42, 3.194], [2.552, 3.616, 4.467], [1.274, 0.906, 4.47], [-1.282, 0.907, 4.471], [-0.004, 0.004, 4.466], [-1.279, 4.519, 4.47], [-2.557, 3.618, 4.466], [-0.001, 3.616, 4.466], [1.276, 4.519, 4.47], [2.553, 2.713, 5.746], [-0.0, 6.325, 5.744], [-2.555, 2.712, 5.744], [-0.001, 2.712, 5.745], [1.277, 1.809, 5.746], [-1.279, 1.809, 5.747], [-1.279, 5.424, 5.745], [1.278, 5.423, 5.746], [0.006, 0.01, 7.007], [-2.549, 3.621, 7.012], [2.559, 3.622, 7.014], [0.005, 3.623, 7.007], [1.284, 0.906, 7.018], [-1.273, 4.522, 7.018], [-1.273, 0.907, 7.019], [1.282, 4.521, 7.019], [0.008, 6.305, 8.309], [-1.274, 5.44, 8.323], [1.287, 5.438, 8.324], [1.285, 1.826, 8.322], [0.005, 2.693, 8.31], [-1.273, 1.825, 8.324], [2.56, 2.692, 8.316], [-2.548, 2.691, 8.314], [0.008, 3.739, 9.407], [0.008, 0.125, 9.407], [2.563, 3.724, 9.444], [-2.548, 3.725, 9.442], [1.285, 4.465, 9.504], [-1.268, 4.464, 9.503], [3.842, 4.465, 9.505], [-3.826, 4.465, 9.503], [-1.27, 3.939, 11.381], [3.84, 3.938, 11.382], [1.285, 3.939, 11.382], [-3.825, 3.939, 11.382], [0.007, 2.161, 12.295], [0.008, 5.774, 12.295], [2.562, 3.943, 13.311], [-2.548, 3.943, 13.311], [1.282, 2.146, 14.379], [1.282, 5.76, 14.379], [-1.267, 2.146, 14.379], [-1.267, 5.76, 14.379], [0.007, 0.332, 15.391], [0.007, 3.945, 15.391], [2.562, 2.159, 16.403], [-2.548, 2.159, 16.403], [1.285, 3.969, 17.448], [-3.825, 3.969, 17.448], [-1.27, 3.969, 17.448], [3.84, 3.969, 17.448], [0.007, 2.157, 18.492], [0.007, 5.771, 18.492], [2.562, 3.941, 19.504], [-2.548, 3.941, 19.504]]}}, {"contact_face": "(10-10)", "contact_strains_percent": [1.9, 0.3], "area_angstrom2": 55.4, "formula": "As24B90N90Ni28", "electron_barrier_eV": 2.73, "hole_barrier_eV": 3.06, "interface_energy_J_per_m2": 3.79, "rough_electron_barriers_at_the_semiconductors_upper_and_lower_faces_from_the_field_in_its_middle_eV": [2.86, 2.6], "k_mesh": [4, 4, 1], "largest_force_eV_per_angstrom": 0.314, "relaxation_settled": true, "thickest_mixed_layer_angstrom": 0.0, "contact_atoms": 52, "contact_atoms_over_3.6_angstrom_from_the_semiconductors": 36, "structure_from_the_learned_potential": {"lattice_angstrom": [[5.11, 3.613, 0.0], [-5.11, 7.227, 0.0], [1.709, -1.58, 33.37]], "species": ["Ni", "Ni", "Ni", "Ni", "Ni", "Ni", "As", "As", "As", "As", "As", "As", "Ni", "Ni", "Ni", "Ni", "N", "N", "N", "N", "N", "N", "B", "B", "B", "B", "B", "B", "N", "N", "N", "N", "B", "B", "B", "B", "N", "B", "N", "B", "N", "N", "B", "N", "N", "N", "B", "B", "B", "N", "B", "B", "N", "B", "B", "N", "B", "B", "B", "N", "N", "N", "N", "B", "N", "N", "N", "N", "N", "N", "B", "B", "B", "B", "B", "B", "N", "N", "N", "N", "N", "N", "B", "B", "B", "B", "B", "B", "N", "N", "N", "N", "N", "N", "B", "B", "B", "B", "B", "B", "N", "N", "N", "N", "N", "N", "B", "B", "B", "B", "B", "B", "N", "N", "N", "N", "N", "N", "B", "B", "B", "B", "B", "B", "N", "N", "N", "N", "N", "N", "B", "B", "B", "B", "B", "B", "N", "N", "N", "B", "B", "N", "B", "N", "B", "B", "B", "N", "N", "N", "N", "N", "B", "B", "N", "B", "N", "B", "B", "B", "B", "B", "B", "N", "B", "B", "N", "B", "N", "N", "N", "N", "B", "N", "B", "N", "B", "B", "N", "N", "B", "N", "B", "N", "B", "B", "B", "B", "N", "B", "B", "N", "N", "N", "N", "N", "Ni", "Ni", "Ni", "Ni", "Ni", "Ni", "As", "As", "As", "As", "As", "As", "Ni", "Ni", "Ni", "Ni", "Ni", "Ni", "As", "As", "As", "As", "As", "As", "Ni", "Ni", "Ni", "Ni", "Ni", "Ni", "As", "As", "As", "As", "As", "As"], "cartesian_positions_angstrom": [[0.362, 10.335, -13.145], [-1.517, 5.582, -13.058], [1.898, 4.349, -13.03], [-0.558, 7.986, -12.981], [1.019, 1.987, -12.974], [2.769, 6.755, -12.914], [-3.561, 5.061, -11.91], [-0.204, 3.763, -11.878], [3.176, 2.482, -11.851], [0.656, 0.61, -11.107], [-1.048, 6.726, -11.004], [2.209, 5.463, -10.932], [1.083, 7.32, -10.092], [3.707, 3.824, -10.056], [-2.516, 8.235, -9.943], [0.125, 5.046, -9.884], [-1.256, 4.433, -8.313], [1.284, 8.073, -8.295], [-1.289, 8.065, -8.276], [1.247, 4.435, -8.272], [-3.808, 8.068, -8.247], [3.844, 4.451, -8.247], [0.011, 7.306, -8.214], [2.557, 3.708, -8.177], [-2.555, 3.744, -8.149], [0.007, 0.127, -8.13], [-2.548, 7.353, -8.056], [-0.004, 3.74, -8.041], [2.558, 6.293, -7.059], [0.009, 9.9, -7.062], [0.006, 6.289, -7.049], [-2.547, 6.272, -7.049], [-3.832, 5.405, -7.06], [-1.281, 9.027, -7.045], [-1.262, 5.402, -7.032], [-1.281, 1.808, -7.036], [2.549, 2.675, -7.045], [1.278, 5.416, -7.033], [0.001, 2.661, -7.035], [1.289, 1.803, -7.015], [1.28, 8.119, -5.759], [-1.276, 4.5, -5.743], [0.003, 7.216, -5.735], [3.829, 4.503, -5.75], [-1.272, 8.119, -5.749], [1.283, 4.506, -5.747], [0.002, -0.013, -5.726], [2.558, 3.594, -5.728], [-2.554, 3.608, -5.726], [1.282, 0.888, -5.739], [-2.545, 7.214, -5.711], [0.002, 3.608, -5.707], [2.558, 6.322, -4.477], [-1.273, 5.418, -4.459], [-3.831, 5.415, -4.462], [-0.0, 9.932, -4.471], [-1.277, 9.031, -4.464], [-1.28, 1.802, -4.462], [1.281, 5.422, -4.459], [-2.551, 6.319, -4.467], [2.554, 2.705, -4.468], [0.0, 6.322, -4.475], [0.002, 2.701, -4.472], [1.283, 1.801, -4.454], [1.278, 8.13, -3.194], [1.278, 0.903, -3.194], [3.832, 4.517, -3.194], [-1.278, 4.517, -3.194], [-1.278, 8.13, -3.194], [1.278, 4.517, -3.194], [-2.555, 7.227, -3.194], [2.555, 3.613, -3.194], [0.0, 3.613, -3.194], [0.0, 7.227, -3.194], [-5.11, 7.227, -3.194], [-2.555, 3.613, -3.194], [-2.555, 6.323, -1.916], [2.555, 2.71, -1.916], [0.0, 2.71, -1.916], [0.0, 6.323, -1.916], [0.0, 9.936, -1.916], [2.555, 6.323, -1.916], [-1.278, 9.033, -1.916], [-1.278, 1.807, -1.916], [1.278, 5.42, -1.916], [-3.832, 5.42, -1.916], [1.278, 1.807, -1.916], [-1.278, 5.42, -1.916], [-1.278, 8.13, -0.639], [3.832, 4.517, -0.639], [1.278, 4.517, -0.639], [1.278, 8.13, -0.639], [1.278, 0.903, -0.639], [-1.278, 4.517, -0.639], [-5.11, 7.227, -0.639], [0.0, 3.613, -0.639], [-2.555, 3.613, -0.639], [-2.555, 7.227, -0.639], [2.555, 3.613, -0.639], [0.0, 7.227, -0.639], [0.0, 9.936, 0.639], [0.0, 2.71, 0.639], [2.555, 6.323, 0.639], [-2.555, 6.323, 0.639], [2.555, 2.71, 0.639], [0.0, 6.323, 0.639], [1.278, 1.807, 0.639], [1.278, 5.42, 0.639], [-1.278, 5.42, 0.639], [-1.278, 9.033, 0.639], [-1.278, 1.807, 0.639], [-3.832, 5.42, 0.639], [1.278, 0.903, 1.916], [1.278, 4.517, 1.916], [-1.278, 4.517, 1.916], [-1.278, 8.13, 1.916], [3.832, 4.517, 1.916], [1.278, 8.13, 1.916], [2.555, 3.613, 1.916], [-2.555, 3.613, 1.916], [0.0, 7.227, 1.916], [-5.11, 7.227, 1.916], [0.0, 3.613, 1.916], [-2.555, 7.227, 1.916], [2.555, 2.71, 3.194], [2.555, 6.323, 3.194], [0.0, 6.323, 3.194], [0.0, 9.936, 3.194], [0.0, 2.71, 3.194], [-2.555, 6.323, 3.194], [-1.278, 1.807, 3.194], [-1.278, 5.42, 3.194], [-3.832, 5.42, 3.194], [1.278, 1.807, 3.194], [1.278, 5.42, 3.194], [-1.278, 9.033, 3.194], [-1.277, 8.128, 4.467], [-1.28, 4.514, 4.469], [1.279, 8.129, 4.473], [-0.002, 3.612, 4.461], [-2.554, 3.612, 4.456], [1.278, 0.898, 4.471], [2.561, 3.608, 4.461], [1.28, 4.51, 4.474], [-2.553, 7.224, 4.458], [0.002, 7.225, 4.455], [0.002, -0.004, 4.463], [3.835, 4.513, 4.472], [2.554, 2.702, 5.747], [-2.558, 6.319, 5.742], [0.001, 6.314, 5.736], [2.554, 6.32, 5.743], [-1.271, 9.033, 5.737], [1.281, 5.416, 5.738], [0.007, 9.934, 5.75], [-3.832, 5.416, 5.739], [0.002, 2.707, 5.75], [-1.278, 5.415, 5.733], [1.277, 1.802, 5.736], [-1.276, 1.806, 5.74], [0.006, 7.222, 6.984], [-2.558, 7.221, 6.998], [2.561, 3.612, 6.996], [1.273, 8.123, 7.015], [0.005, 3.612, 7.001], [-2.562, 3.612, 7.002], [-1.276, 8.117, 7.019], [0.001, -0.002, 7.011], [1.276, 0.896, 7.02], [1.284, 4.504, 7.022], [-1.279, 4.5, 7.015], [3.836, 4.51, 7.024], [1.264, 9.031, 8.295], [0.016, 6.293, 8.298], [-1.273, 9.048, 8.3], [-2.56, 6.281, 8.308], [1.29, 5.426, 8.295], [-1.272, 5.415, 8.305], [2.559, 2.683, 8.304], [2.547, 6.311, 8.308], [1.286, 1.81, 8.302], [-0.013, 9.925, 8.322], [3.826, 5.411, 8.324], [0.008, 2.685, 8.339], [0.012, 3.772, 9.379], [-0.003, 7.342, 9.376], [-2.551, 7.328, 9.377], [2.559, 3.707, 9.419], [-1.282, 8.032, 9.492], [-2.552, 3.708, 9.494], [0.003, 0.092, 9.512], [-3.818, 8.068, 9.514], [-1.265, 4.47, 9.545], [1.249, 8.118, 9.544], [1.29, 4.464, 9.561], [3.81, 4.481, 9.593], [2.809, 5.708, 11.049], [0.699, 9.304, 11.196], [-1.018, 7.262, 11.306], [1.665, 3.485, 11.328], [1.357, 0.914, 11.451], [-1.523, 4.504, 11.516], [-1.77, 9.289, 12.108], [-0.29, 2.552, 12.13], [1.419, 7.244, 12.2], [-4.445, 6.874, 13.196], [-1.019, 5.931, 13.192], [2.363, 4.624, 13.248], [0.163, 3.97, 14.003], [-2.347, 7.692, 14.036], [-3.122, 5.143, 14.152], [-0.622, 1.582, 14.281], [3.674, 2.831, 14.323], [1.074, 6.341, 14.375], [-1.878, 3.41, 15.246], [1.521, 2.208, 15.205], [-0.193, 8.206, 15.206], [-2.734, 6.423, 16.208], [0.624, 5.062, 16.285], [4.084, 4.006, 16.335], [0.241, 9.401, 17.278], [-1.463, 4.576, 17.346], [1.946, 3.36, 17.309], [-0.598, 6.989, 17.218], [2.781, 5.779, 17.272], [1.087, 0.963, 17.316], [1.508, 7.554, 18.264], [-0.206, 2.72, 18.353], [-1.898, 8.773, 18.298], [-4.461, 6.96, 19.383], [-0.982, 5.899, 19.323], [2.367, 4.587, 19.392]]}, "structure_relaxed_in_r2scan": {"lattice_angstrom": [[5.11, 3.613, 0.0], [-5.11, 7.227, 0.0], [1.653, -1.653, 33.345]], "species": ["Ni", "Ni", "Ni", "Ni", "Ni", "Ni", "As", "As", "As", "As", "As", "As", "Ni", "Ni", "Ni", "Ni", "N", "N", "N", "N", "N", "N", "B", "B", "B", "B", "B", "B", "N", "N", "N", "N", "B", "B", "B", "B", "N", "B", "N", "B", "N", "N", "B", "N", "N", "N", "B", "B", "B", "N", "B", "B", "N", "B", "B", "N", "B", "B", "B", "N", "N", "N", "N", "B", "N", "N", "N", "N", "N", "N", "B", "B", "B", "B", "B", "B", "N", "N", "N", "N", "N", "N", "B", "B", "B", "B", "B", "B", "N", "N", "N", "N", "N", "N", "B", "B", "B", "B", "B", "B", "N", "N", "N", "N", "N", "N", "B", "B", "B", "B", "B", "B", "N", "N", "N", "N", "N", "N", "B", "B", "B", "B", "B", "B", "N", "N", "N", "N", "N", "N", "B", "B", "B", "B", "B", "B", "N", "N", "N", "B", "B", "N", "B", "N", "B", "B", "B", "N", "N", "N", "N", "N", "B", "B", "N", "B", "N", "B", "B", "B", "B", "B", "B", "N", "B", "B", "N", "B", "N", "N", "N", "N", "B", "N", "B", "N", "B", "B", "N", "N", "B", "N", "B", "N", "B", "B", "B", "B", "N", "B", "B", "N", "N", "N", "N", "N", "Ni", "Ni", "Ni", "Ni", "Ni", "Ni", "As", "As", "As", "As", "As", "As", "Ni", "Ni", "Ni", "Ni", "Ni", "Ni", "As", "As", "As", "As", "As", "As", "Ni", "Ni", "Ni", "Ni", "Ni", "Ni", "As", "As", "As", "As", "As", "As"], "cartesian_positions_angstrom": [[0.347, 10.427, -13.081], [-1.472, 5.673, -13.021], [1.906, 4.433, -13.004], [-0.55, 8.071, -12.984], [1.045, 2.059, -12.961], [2.791, 6.855, -12.943], [-3.544, 5.129, -11.909], [-0.184, 3.839, -11.852], [3.204, 2.581, -11.869], [0.682, 0.731, -11.067], [-1.071, 6.867, -10.985], [2.244, 5.544, -10.933], [1.123, 7.386, -10.087], [3.706, 3.852, -10.047], [-2.468, 8.463, -9.936], [0.102, 5.186, -9.862], [-1.248, 4.463, -8.31], [1.281, 8.102, -8.27], [-1.292, 8.084, -8.258], [1.239, 4.45, -8.276], [-3.806, 8.092, -8.245], [3.837, 4.479, -8.236], [0.011, 7.307, -8.231], [2.559, 3.696, -8.233], [-2.559, 3.76, -8.187], [0.0, 0.144, -8.149], [-2.549, 7.362, -8.072], [-0.004, 3.746, -8.047], [2.547, 6.316, -7.066], [0.006, 9.93, -7.049], [-0.004, 6.306, -7.04], [-2.547, 6.291, -7.036], [-3.837, 5.434, -7.072], [-1.274, 9.043, -7.051], [-1.268, 5.418, -7.048], [-1.292, 1.823, -7.058], [2.56, 2.7, -7.04], [1.268, 5.425, -7.051], [-0.006, 2.682, -7.02], [1.292, 1.822, -7.038], [1.271, 8.139, -5.754], [-1.275, 4.509, -5.744], [0.004, 7.229, -5.749], [3.824, 4.524, -5.744], [-1.274, 8.127, -5.741], [1.279, 4.519, -5.737], [-0.004, 0.013, -5.739], [2.555, 3.616, -5.746], [-2.566, 3.626, -5.75], [1.281, 0.908, -5.739], [-2.552, 7.234, -5.724], [0.004, 3.619, -5.716], [2.55, 6.329, -4.48], [-1.278, 5.419, -4.47], [-3.832, 5.418, -4.473], [0.002, 9.938, -4.475], [-1.274, 9.033, -4.471], [-1.285, 1.809, -4.47], [1.276, 5.424, -4.468], [-2.554, 6.322, -4.471], [2.557, 2.709, -4.472], [-0.002, 6.324, -4.474], [-0.001, 2.707, -4.466], [1.28, 1.807, -4.466], [1.278, 8.13, -3.194], [1.278, 0.903, -3.194], [3.832, 4.517, -3.194], [-1.278, 4.517, -3.194], [-1.278, 8.13, -3.194], [1.278, 4.517, -3.194], [-2.555, 7.227, -3.194], [2.555, 3.613, -3.194], [0.0, 3.613, -3.194], [0.0, 7.227, -3.194], [-5.11, 7.227, -3.194], [-2.555, 3.613, -3.194], [-2.555, 6.323, -1.916], [2.555, 2.71, -1.916], [0.0, 2.71, -1.916], [0.0, 6.323, -1.916], [0.0, 9.936, -1.916], [2.555, 6.323, -1.916], [-1.278, 9.033, -1.916], [-1.278, 1.807, -1.916], [1.278, 5.42, -1.916], [-3.832, 5.42, -1.916], [1.278, 1.807, -1.916], [-1.278, 5.42, -1.916], [-1.278, 8.13, -0.639], [3.832, 4.517, -0.639], [1.278, 4.517, -0.639], [1.278, 8.13, -0.639], [1.278, 0.903, -0.639], [-1.278, 4.517, -0.639], [-5.11, 7.227, -0.639], [0.0, 3.613, -0.639], [-2.555, 3.613, -0.639], [-2.555, 7.227, -0.639], [2.555, 3.613, -0.639], [0.0, 7.227, -0.639], [0.0, 9.936, 0.639], [0.0, 2.71, 0.639], [2.555, 6.323, 0.639], [-2.555, 6.323, 0.639], [2.555, 2.71, 0.639], [0.0, 6.323, 0.639], [1.278, 1.807, 0.639], [1.278, 5.42, 0.639], [-1.278, 5.42, 0.639], [-1.278, 9.033, 0.639], [-1.278, 1.807, 0.639], [-3.832, 5.42, 0.639], [1.278, 0.903, 1.916], [1.278, 4.517, 1.916], [-1.278, 4.517, 1.916], [-1.278, 8.13, 1.916], [3.832, 4.517, 1.916], [1.278, 8.13, 1.916], [2.555, 3.613, 1.916], [-2.555, 3.613, 1.916], [0.0, 7.227, 1.916], [-5.11, 7.227, 1.916], [0.0, 3.613, 1.916], [-2.555, 7.227, 1.916], [2.555, 2.71, 3.194], [2.555, 6.323, 3.194], [0.0, 6.323, 3.194], [0.0, 9.936, 3.194], [0.0, 2.71, 3.194], [-2.555, 6.323, 3.194], [-1.278, 1.807, 3.194], [-1.278, 5.42, 3.194], [-3.832, 5.42, 3.194], [1.278, 1.807, 3.194], [1.278, 5.42, 3.194], [-1.278, 9.033, 3.194], [-1.277, 8.132, 4.468], [-1.276, 4.521, 4.472], [1.278, 8.131, 4.465], [0.003, 3.619, 4.469], [-2.553, 3.616, 4.47], [1.279, 0.906, 4.47], [2.557, 3.619, 4.467], [1.28, 4.524, 4.473], [-2.555, 7.228, 4.469], [0.0, 7.229, 4.466], [0.003, 0.0, 4.472], [3.838, 4.518, 4.469], [2.561, 2.716, 5.744], [-2.552, 6.327, 5.748], [0.008, 6.324, 5.744], [2.564, 6.328, 5.75], [-1.272, 9.036, 5.748], [1.288, 5.426, 5.75], [0.006, 9.939, 5.752], [-3.828, 5.42, 5.743], [0.004, 2.717, 5.751], [-1.272, 5.425, 5.75], [1.282, 1.812, 5.746], [-1.271, 1.81, 5.747], [0.005, 7.231, 7.009], [-2.554, 7.23, 7.018], [2.572, 3.622, 7.014], [1.278, 8.132, 7.011], [0.013, 3.627, 7.013], [-2.55, 3.62, 7.027], [-1.274, 8.128, 7.017], [-0.0, 0.006, 7.033], [1.279, 0.907, 7.015], [1.294, 4.52, 7.025], [-1.266, 4.516, 7.02], [3.842, 4.528, 7.019], [1.275, 9.036, 8.312], [0.017, 6.305, 8.313], [-1.268, 9.056, 8.322], [-2.551, 6.29, 8.313], [1.297, 5.444, 8.318], [-1.27, 5.427, 8.325], [2.565, 2.704, 8.316], [2.564, 6.312, 8.31], [1.291, 1.824, 8.321], [-0.001, 9.93, 8.321], [3.845, 5.421, 8.335], [0.015, 2.708, 8.327], [0.021, 3.771, 9.402], [0.003, 7.354, 9.405], [-2.546, 7.33, 9.408], [2.58, 3.718, 9.45], [-1.276, 8.051, 9.508], [-2.546, 3.686, 9.534], [0.024, 0.083, 9.547], [-3.809, 8.089, 9.501], [-1.259, 4.481, 9.543], [1.258, 8.131, 9.546], [1.297, 4.48, 9.563], [3.824, 4.505, 9.581], [2.753, 5.727, 11.082], [0.7, 9.334, 11.24], [-1.089, 7.213, 11.314], [1.644, 3.479, 11.318], [1.323, 0.952, 11.424], [-1.735, 4.54, 11.485], [-1.794, 9.276, 12.121], [-0.345, 2.624, 12.156], [1.285, 7.233, 12.198], [-4.504, 6.965, 13.194], [-1.071, 5.883, 13.201], [2.312, 4.618, 13.265], [0.152, 3.974, 14.095], [-2.356, 7.671, 14.082], [-3.228, 5.158, 14.066], [-0.696, 1.591, 14.276], [3.604, 2.831, 14.343], [1.02, 6.375, 14.388], [-1.946, 3.434, 15.244], [1.462, 2.174, 15.222], [-0.234, 8.243, 15.216], [-2.799, 6.417, 16.186], [0.592, 5.071, 16.293], [4.029, 4.037, 16.334], [0.195, 9.413, 17.283], [-1.522, 4.599, 17.324], [1.918, 3.371, 17.3], [-0.645, 6.999, 17.198], [2.724, 5.799, 17.283], [1.036, 0.982, 17.327], [1.453, 7.573, 18.276], [-0.244, 2.771, 18.353], [-1.943, 8.787, 18.297], [-4.502, 6.978, 19.376], [-1.048, 5.879, 19.299], [2.331, 4.596, 19.389]]}}], "notes_on_the_results": {"notes": ["the search could add or remove atoms at the chemical potentials given, as if from a reservoir, and the interface energy includes what that gained; had the two crystals been their only source, with pure elements left over, the same cells would give 3.87 J/m², or less if those elements reacted in turn"]}, "run_times": ["structure search with the learned potential PET-MAD, 2 runs (164 to 232 atoms): 972 to 1,217 s each on 16 vCPUs (AMD EPYC).", "r²SCAN relaxation in our DFT code, 2 runs (164 to 232 atoms): 227 to 588 s each on 16 vCPUs (Intel Xeon).", "r²SCAN single point in our DFT code (164 atoms): 1,473 s on 16 vCPUs (Intel Xeon).", "r²SCAN single point in our DFT code (232 atoms): 283 s on 16 vCPUs (Intel Xeon)."]}